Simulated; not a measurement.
{"material": "amorphous SiO₂/largely crystalline HfO₂ with an oxide layer of 75% Tl and 25% Lu", "family": "dipole layers between amorphous silica and largely crystalline hafnia", "design": {"dopant": "Tl", "codopant": "Lu", "share": 25}, "added_cations_1e14_per_cm2": {"Lu": 1.81, "Tl": 5.44}, "method": "Learned potentials made this structure. NEP89 quenched the two films, and PET-MAD relaxed them, and then, with every mass set to 25 u, melted the middle of the stack at 5000 K, held it at 3200 K for 4.5 ps, cooled it to 1400 K in 9 ps and then to 100 K, and relaxed it. r²SCAN at 500 eV (PAW, Γ point, dipole correction) then relaxed it for up to 12 steps, towards 0.12 eV/Å. Atoms tagged 0 stayed where the potentials put them, and those tagged 2 moved as one body. The undoped stacks' and crystalline oxides' values were calculated beforehand in the DFT code, with the same PAW files. A threshold shift is the vacuum step of a blank, which is the same stack with a layer of HfO₂, less this stack's.", "check_against_measurements": "This method missed its check: for six elements, differences between mean shifts were 0.32 V off, where 0.25 was allowed and predicting no change gives 0.44. That supports a large change's direction, and not its size. The other quantities are unchecked. No measured shift was compared for Lu. No measured shift was compared for Tl.", "limits": "There is no silicon channel, gate metal or fixed charge, and the layer was put at the interface by hand. The potentials have no explicit long-range electrostatics. PET-MAD's energies favour large dipoles more than r²SCAN's do, so it probably exaggerates differences between layers. The slab's free faces can set its gap. The melt's height is fixed by an assumed volume for each oxide, which the added thickness mostly repeats.", "note": "This is one small glass. Its step scatters from glass to glass by 0.6 to 1.2 V, depending on the layer, so only the mean of many is a prediction. A state's shares are as the DFT code divides it among the atoms, and another division would give other shares.", "zero_of_the_shifts": "The blank only adds HfO₂ to HfO₂, which should shift nothing, yet its vacuum step lies 0.26 ± 0.05 V from that of the stack with no layer, for an unknown cause. So the zero of these shifts is unsure by about that much, and those from the blank were mostly more negative than the measured ones.", "threshold_shift_of_all_cells_V": {"mean": -0.872, "standard_error": 0.071, "cells": 125, "mean_from_the_stack_with_no_layer": -0.607}, "r2SCAN": {"vacuum_step_hafnia_less_silica_eV": -1.032, "slab_gap_eV": 3.187, "highest_filled_state_shares": {"Si": 0.01, "O": 0.67, "Hf": 0.02, "Tl": 0.29, "Lu": 0.0}, "lowest_empty_state_shares": {"Si": 0.02, "O": 0.34, "Hf": 0.06, "Tl": 0.59, "Lu": 0.0}, "threshold_shift_V": -0.495, "largest_force_left_eV_per_angstrom": 0.109, "dopants": {"Lu": {"effective_coordination_number": 5.64, "oxygen_bond_angstrom": 2.239, "share_of_its_oxygens_on_Si": 0.0, "share_of_its_oxygens_on_Hf": 1.0}, "Tl": {"effective_coordination_number": 3.91, "oxygen_bond_angstrom": 2.654, "share_of_its_oxygens_on_Si": 0.43, "share_of_its_oxygens_on_Hf": 0.67}}, "Si_O_Si_bridges": 44, "oxygens_on_one_Si": 8, "O_O_bonds": 0}, "structure_from_the_learned_potentials": {"cell_angstrom": [10.5, 10.5, 29.0], "elements": "Si Si O O Si O Si O Si Si O O O O O O Si O O Si O O Si O O O O O Si O O O O Si O O Si Si O O Si O Si Si O O Si Si O O O O O O Si O O O O O O O Si O O Si O Si Si O O Si O O O Hf Hf O Hf Hf O Hf Hf O O O O O O Hf O O O O O O O O O Hf Hf O O O Hf Hf O O O Hf O O O O Hf O Hf O O Hf Hf O Hf Hf Hf Hf O O O O O Hf O Hf O O O O O Hf O O O Hf Tl Lu O Tl O Tl O O Tl Lu O Tl Tl O", "tags": "10101111000111100010000110110000000110011110001110101001110001100001000111221222111212212211122122212112111212222121112212112121112222112121112211111111111111", "positions_angstrom": [[10.208, 5.121, 11.029], [3.743, 7.962, 6.211], [8.054, 6.882, 14.048], [6.683, 7.696, 8.106], [7.74, 5.512, 13.167], [1.328, 7.943, 9.471], [5.7, 9.606, 12.435], [2.702, 5.603, 9.28], [7.82, 4.75, 7.264], [2.595, 2.684, 7.54], [5.491, 1.182, 6.377], [4.935, 8.16, 12.448], [3.69, 6.043, 11.921], [5.758, 2.784, 12.374], [5.77, 10.08, 10.817], [7.615, 5.301, 8.782], [2.109, 6.927, 8.52], [10.08, 1.79, 8.376], [5.938, 6.878, 10.431], [6.416, 6.373, 8.99], [4.412, 10.348, 8.339], [3.906, 3.559, 7.859], [4.159, 0.345, 6.803], [4.92, 0.088, 13.428], [6.522, 8.756, 15.55], [9.396, 4.462, 7.1], [4.855, 3.705, 14.585], [4.234, 1.565, 10.555], [6.806, 7.455, 6.494], [1.114, 6.364, 7.388], [6.284, 1.548, 8.874], [2.072, 2.208, 8.976], [2.573, 7.153, 5.358], [4.028, 4.717, 8.98], [5.128, 5.672, 8.327], [10.445, 3.774, 10.126], [10.16, 7.935, 9.616], [6.64, 1.864, 7.308], [7.368, 5.939, 6.238], [1.102, 5.311, 11.882], [6.177, 3.067, 13.956], [8.945, 5.153, 12.111], [7.732, 8.508, 14.441], [9.496, 8.738, 6.566], [3.752, 9.564, 5.911], [1.523, 3.654, 6.867], [4.477, 2.941, 11.391], [0.535, 2.293, 9.629], [4.735, 4.108, 10.297], [0.493, 5.216, 5.171], [6.238, 5.755, 12.611], [6.892, 3.44, 7.031], [6.494, 1.759, 14.86], [9.544, 8.254, 8.127], [1.056, 6.641, 5.796], [9.906, 6.376, 10.05], [9.866, 9.01, 10.732], [3.103, 3.465, 12.137], [3.296, 7.754, 7.775], [2.926, 1.389, 6.65], [8.011, 1.134, 6.911], [0.503, 1.319, 10.882], [2.575, 4.991, 12.493], [10.473, 7.84, 5.614], [5.292, 7.533, 5.878], [9.605, 1.288, 6.882], [10.063, 10.273, 6.501], [5.18, 0.584, 9.641], [0.107, 3.94, 6.163], [7.954, 8.522, 6.024], [10.096, 2.412, 5.774], [5.18, 6.686, 11.845], [2.912, 6.661, 16.555], [3.798, 9.233, 15.558], [1.924, 4.016, 22.012], [8.644, 0.515, 23.394], [7.259, 3.98, 19.668], [4.642, 7.521, 21.819], [3.397, 0.517, 23.404], [6.058, 2.267, 22.293], [5.263, 6.216, 15.654], [10.176, 9.665, 16.736], [1.878, 1.833, 17.341], [9.895, 4.02, 21.808], [0.628, 2.219, 20.247], [9.894, 0.518, 21.812], [4.693, 2.271, 23.77], [5.794, 9.234, 20.105], [4.643, 0.521, 21.816], [0.811, 5.767, 22.294], [8.718, 2.604, 19.418], [0.647, 0.755, 15.863], [8.764, 5.269, 19.295], [9.892, 7.519, 21.809], [1.923, 7.519, 22.014], [3.62, 5.759, 19.372], [9.941, 2.27, 23.768], [7.501, 9.268, 23.818], [7.5, 5.763, 23.823], [4.979, 0.409, 15.501], [6.058, 9.267, 22.296], [0.491, 9.28, 20.241], [8.785, 0.267, 17.702], [2.25, 2.268, 23.829], [2.13, 6.908, 18.363], [9.939, 0.502, 19.699], [3.266, 3.94, 17.286], [2.252, 9.268, 23.828], [9.121, 9.116, 15.042], [3.396, 7.518, 23.406], [7.173, 0.517, 22.002], [4.643, 4.025, 21.818], [1.923, 0.518, 22.016], [3.401, 1.46, 15.984], [0.81, 2.267, 22.297], [5.804, 2.394, 20.129], [4.767, 7.876, 16.562], [5.983, 4.05, 18.147], [9.942, 9.264, 23.768], [8.647, 7.514, 23.395], [10.364, 3.931, 19.468], [7.5, 2.265, 23.817], [4.235, 3.831, 19.04], [7.283, 9.387, 18.309], [0.809, 9.267, 22.297], [5.001, 7.321, 19.748], [7.173, 4.018, 22.003], [8.694, 8.154, 17.668], [5.643, 0.031, 17.551], [8.43, 9.52, 19.918], [7.17, 7.515, 22.01], [3.396, 4.017, 23.405], [9.942, 5.765, 23.765], [8.646, 4.015, 23.393], [0.815, 5.894, 19.756], [3.594, 8.262, 18.565], [4.693, 5.768, 23.78], [6.132, 7.596, 18.095], [2.25, 5.768, 23.825], [3.769, 4.925, 15.626], [0.698, 8.09, 17.681], [6.134, 5.7, 20.247], [4.695, 9.27, 23.774], [6.056, 5.765, 22.301], [8.663, 0.551, 11.212], [9.705, 7.648, 19.578], [2.467, 5.182, 14.097], [1.76, 9.827, 11.231], [7.482, 4.113, 14.009], [7.812, 5.882, 16.71], [3.28, 1.983, 18.939], [0.857, 0.374, 18.266], [1.77, 1.387, 13.777], [4.743, 0.599, 19.565], [7.212, 9.252, 13.042], [1.912, 8.036, 14.421], [8.734, 2.418, 16.281], [0.602, 3.37, 17.719]]}, "structure_after_r2SCAN": {"cell_angstrom": [10.5, 10.5, 29.0], "elements": "Si Si O O Si O Si O Si Si O O O O O O Si O O Si O O Si O O O O O Si O O O O Si O O Si Si O O Si O Si Si O O Si Si O O O O O O Si O O O O O O O Si O O Si O Si Si O O Si O O O Hf Hf O Hf Hf O Hf Hf O O O O O O Hf O O O O O O O O O Hf Hf O O O Hf Hf O O O Hf O O O O Hf O Hf O O Hf Hf O Hf Hf Hf Hf O O O O O Hf O Hf O O O O O Hf O O O Hf Tl Lu O Tl O Tl O O Tl Lu O Tl Tl O", "tags": "10101111000111100010000110110000000110011110001110101001110001100001000111221222111212212211122122212112111212222121112212112121112222112121112211111111111111", "positions_angstrom": [[10.231, 5.086, 10.967], [3.743, 7.962, 6.211], [8.113, 6.796, 13.888], [6.683, 7.696, 8.106], [7.749, 5.425, 13.049], [1.331, 7.96, 9.456], [5.752, 9.526, 12.324], [2.7, 5.6, 9.279], [7.82, 4.75, 7.264], [2.595, 2.684, 7.54], [5.491, 1.182, 6.377], [4.942, 8.108, 12.424], [3.687, 6.006, 11.886], [5.83, 2.715, 12.249], [5.804, 10.003, 10.72], [7.615, 5.301, 8.782], [2.109, 6.927, 8.52], [10.08, 1.79, 8.376], [5.952, 6.882, 10.426], [6.416, 6.373, 8.99], [4.412, 10.348, 8.339], [3.906, 3.559, 7.859], [4.159, 0.345, 6.803], [5.006, 0.052, 13.286], [6.652, 8.664, 15.364], [9.396, 4.462, 7.1], [4.916, 3.514, 14.477], [4.237, 1.511, 10.523], [6.806, 7.455, 6.494], [1.114, 6.364, 7.388], [6.284, 1.548, 8.874], [2.072, 2.208, 8.976], [2.573, 7.153, 5.358], [4.028, 4.717, 8.98], [5.128, 5.672, 8.327], [10.458, 3.743, 10.078], [10.162, 7.923, 9.606], [6.64, 1.864, 7.308], [7.368, 5.939, 6.238], [1.114, 5.258, 11.836], [6.258, 2.944, 13.829], [8.942, 5.074, 11.992], [7.835, 8.421, 14.242], [9.496, 8.738, 6.566], [3.752, 9.564, 5.911], [1.523, 3.654, 6.867], [4.517, 2.896, 11.321], [0.545, 2.265, 9.622], [4.778, 4.084, 10.257], [0.493, 5.216, 5.171], [6.231, 5.664, 12.547], [6.892, 3.44, 7.031], [6.643, 1.63, 14.685], [9.544, 8.254, 8.127], [1.056, 6.641, 5.796], [9.954, 6.353, 10.002], [9.835, 8.984, 10.724], [3.132, 3.418, 12.034], [3.296, 7.754, 7.775], [2.926, 1.389, 6.65], [8.011, 1.134, 6.911], [0.51, 1.281, 10.863], [2.587, 4.921, 12.425], [10.473, 7.84, 5.614], [5.292, 7.533, 5.878], [9.605, 1.288, 6.882], [10.063, 10.273, 6.501], [5.197, 0.555, 9.616], [0.107, 3.94, 6.163], [7.954, 8.522, 6.024], [10.096, 2.412, 5.774], [5.182, 6.634, 11.821], [3.046, 6.543, 16.362], [3.946, 9.125, 15.355], [2.068, 3.802, 21.717], [8.787, 0.3, 23.099], [7.383, 3.757, 19.369], [4.786, 7.306, 21.524], [3.54, 0.303, 23.108], [6.201, 2.052, 21.998], [5.354, 6.076, 15.405], [10.323, 9.493, 16.474], [1.997, 1.677, 17.151], [10.038, 3.805, 21.513], [0.775, 2.014, 19.944], [10.037, 0.304, 21.517], [4.836, 2.056, 23.475], [5.967, 9.038, 19.828], [4.786, 0.306, 21.521], [0.954, 5.553, 21.999], [8.85, 2.395, 19.156], [0.794, 0.588, 15.613], [8.884, 5.068, 19.02], [10.035, 7.304, 21.514], [2.067, 7.305, 21.718], [3.757, 5.612, 19.138], [10.085, 2.055, 23.473], [7.645, 9.054, 23.522], [7.644, 5.548, 23.528], [5.117, 0.307, 15.354], [6.201, 9.053, 22.001], [0.656, 9.048, 19.942], [8.934, 0.09, 17.451], [2.394, 2.053, 23.534], [2.271, 6.787, 18.162], [10.085, 0.296, 19.417], [3.316, 3.807, 17.138], [2.395, 9.053, 23.533], [9.238, 9.038, 14.772], [3.539, 7.303, 23.11], [7.316, 0.302, 21.707], [4.786, 3.81, 21.523], [2.066, 0.303, 21.72], [3.529, 1.333, 15.825], [0.954, 2.052, 22.002], [5.939, 2.18, 19.852], [4.897, 7.734, 16.328], [6.066, 3.843, 17.877], [10.086, 9.049, 23.473], [8.79, 7.299, 23.1], [10.48, 3.736, 19.198], [7.643, 2.05, 23.522], [4.36, 3.659, 18.854], [7.438, 9.21, 18.042], [0.953, 9.052, 22.002], [5.167, 7.13, 19.474], [7.317, 3.803, 21.708], [8.834, 7.972, 17.376], [5.786, -0.123, 17.336], [8.589, 9.295, 19.648], [7.313, 7.301, 21.715], [3.539, 3.802, 23.109], [10.085, 5.55, 23.47], [8.789, 3.8, 23.098], [0.945, 5.687, 19.497], [3.747, 8.127, 18.355], [4.836, 5.554, 23.485], [6.287, 7.405, 17.82], [2.393, 5.553, 23.529], [3.857, 4.781, 15.489], [0.83, 7.902, 17.398], [6.259, 5.473, 19.953], [4.838, 9.055, 23.479], [6.199, 5.55, 22.006], [8.643, 0.561, 11.187], [9.835, 7.427, 19.285], [2.498, 5.03, 14.031], [1.711, 9.768, 11.239], [7.532, 4.018, 13.884], [7.912, 5.678, 16.479], [3.401, 1.813, 18.728], [1.007, 0.157, 18.003], [2.031, 1.315, 13.636], [4.843, 0.384, 19.298], [7.277, 9.149, 12.854], [2.028, 7.93, 14.285], [9.032, 2.212, 15.854], [0.679, 3.185, 17.433]]}, "run_times": ["melt and quench of 2 cells with the learned potential PET-MAD, 64 runs (158 atoms): 1,978 to 5,809 s each on 4 vCPUs (AMD EPYC, Intel Xeon).", "r²SCAN relaxation, 126 runs (158 atoms): 113 to 1,008 s each on 16 vCPUs (AMD EPYC, Intel Xeon).", "HSE06 single point, 3 runs (158 atoms): 393 to 486 s each on 16 vCPUs (AMD EPYC)."]}